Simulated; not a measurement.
{"series": "Reductive elimination of H–Br from MHBr3, in the gas", "what_changes": "the central atom, M", "about": "These values are gathered from the members' own records, and the series may have further members that aren't given here. A pair of members is compared in the methods that have both. The methods disagree on it if two put it in opposite orders, each by more than any stated margin, and it's otherwise too close to tell if one is within that margin. Signs are counted likewise. A percentage is null where the mean size is within the margin. Agreement between methods doesn't show that they're right.", "quantities": [{"quantity": "the reaction's enthalpy at 298 K, in kJ/mol", "methods_and_checks": ["Single points, in Gaussian bases, on PBE0-D3(BJ) structures, with shared vibrational and spin–orbit terms. CCSD(T) is in a triple-zeta basis, with MP2's correction to quadruple zeta. A member may never have been made. The check that follows covers only the members that are marked as within it. On 16 measured enthalpies of reductive elimination (of H2, CH4, SiH4 or a halogen, mostly from groups 13 and 14), ωB97M-V is off by a mean of 11 kJ/mol (3.7%), and passes the marks that were set beforehand."], "members": [{"member": "TiHBr3", "note": "ωB97M-V's reaction energy is 46 kJ/mol below CCSD(T)'s 231 (both electronic), so the main value is unsure. Its own record has more doubts.", "ωB97M-V": 184.0, "PBE0-D3(BJ)": 204.1, "r²SCAN-D4": 248.2, "ωB97M(2)": 219.9, "CCSD(T)": 229.7}, {"member": "MoHBr3", "note": "ωB97M-V's barrier is 34 kJ/mol below CCSD(T)'s 273 (both electronic), so the main value is unsure. Its own record has more doubts.", "ωB97M-V": 185.3, "PBE0-D3(BJ)": 195.9, "r²SCAN-D4": 217.9, "ωB97M(2)": 202.5, "CCSD(T)": 198.0}, {"member": "WHBr3", "note": "In ωB97M-V the triplet of WBr2 is only 19 kJ/mol higher, which is too little to be sure of its spin. Its own record has more doubts.", "ωB97M-V": 271.9, "PBE0-D3(BJ)": 274.7, "r²SCAN-D4": 290.5, "ωB97M(2)": 284.0, "CCSD(T)": 274.0}], "agreement": {"margin": 4.0, "all methods": {"on_each_member's_sign": {"agree": 3, "disagree": 0}, "on_each_pair's_order": {"agree": 2, "disagree": 0, "too_close_to_tell": 1}}, "PBE0-D3(BJ) against ωB97M-V": {"on_each_member's_sign": {"agree": 3, "disagree": 0}, "on_each_pair's_order": {"agree": 2, "disagree": 0, "too_close_to_tell": 1}, "mean_difference": 11.2, "mean_absolute_difference_as_percent_of_the_mean_size": 5.2, "mean_absolute_difference_in_changes_between_members_as_percent_of_their_mean_size": 19.7}, "r²SCAN-D4 against ωB97M-V": {"on_each_member's_sign": {"agree": 3, "disagree": 0}, "on_each_pair's_order": {"agree": 2, "disagree": 0, "too_close_to_tell": 1}, "mean_difference": 38.5, "mean_absolute_difference_as_percent_of_the_mean_size": 18.0, "mean_absolute_difference_in_changes_between_members_as_percent_of_their_mean_size": 51.9}, "ωB97M(2) against ωB97M-V": {"on_each_member's_sign": {"agree": 3, "disagree": 0}, "on_each_pair's_order": {"agree": 2, "disagree": 0, "too_close_to_tell": 1}, "mean_difference": 21.7, "mean_absolute_difference_as_percent_of_the_mean_size": 10.2, "mean_absolute_difference_in_changes_between_members_as_percent_of_their_mean_size": 27.1}, "CCSD(T) against ωB97M-V": {"on_each_member's_sign": {"agree": 3, "disagree": 0}, "on_each_pair's_order": {"agree": 2, "disagree": 0, "too_close_to_tell": 1}, "mean_difference": 20.2, "mean_absolute_difference_as_percent_of_the_mean_size": 9.4, "mean_absolute_difference_in_changes_between_members_as_percent_of_their_mean_size": 49.6}}}, {"quantity": "the saddle point's enthalpy over the separate reactants at 298 K, in kJ/mol", "methods_and_checks": ["Single points, in Gaussian bases, on PBE0-D3(BJ) structures, with shared vibrational and spin–orbit terms. CCSD(T) is in a triple-zeta basis, with MP2's correction to quadruple zeta. A member may never have been made. The check that follows covers only the members that are marked as within it. A check on 9 measured activation energies (of β-hydride elimination from alkyls of B, Al and Ga, and of the decay of SiH4, Si2H6 and GeH4) missed its marks, as only 5 gave a saddle in PBE0. With ωB97M-V added for such saddles, 9 of the same cases give one, and ωB97M-V is off by a mean of 10 kJ/mol (6.3%), and most on Si2H6, whose saddle lies under its products. Its changes between like molecules are 83% off, and too few are clear for a verdict."], "members": [{"member": "TiHBr3", "note": "The saddle is a singlet, and leads to products of that spin or to their complex. Reaching the triplet product needs a change of spin, and a saddle in that spin may lie lower. ωB97M-V's reaction energy is 46 kJ/mol below CCSD(T)'s 231 (both electronic), so the main value is unsure. In ωB97M-V, the saddle is a mixture of spins (⟨S²⟩ is 1.00, against 0.00 for a pure singlet), and its energy isn't corrected for that. The DFT code warned of the saddle in r²SCAN-D4 (changed spin), so that method's value is less sure. Its own record has more doubts.", "ωB97M-V": 188.1, "PBE0-D3(BJ)": 199.2, "r²SCAN-D4": 235.8, "ωB97M(2)": 229.5}, {"member": "MoHBr3", "note": "PBE0-D3(BJ) gave no saddle here that could be followed down to both sides, so for this barrier the structures and vibrations of the saddle and the reactants are ωB97M-V's. The saddle is a triplet, and leads to products of that spin or to their complex. Reaching the quintet product needs a change of spin, and a saddle in that spin may lie lower. ωB97M-V's barrier is 34 kJ/mol below CCSD(T)'s 273 (both electronic), so the main value is unsure. In ωB97M-V, the saddle is a mixture of spins (⟨S²⟩ is 2.63, against 2.00 for a pure triplet), and its energy isn't corrected for that. The DFT code warned of the saddle in CCSD(T) (excited root, other roots), so that method's value is less sure.", "ωB97M-V": 235.8, "PBE0-D3(BJ)": 252.8, "r²SCAN-D4": 272.1, "ωB97M(2)": 258.1, "CCSD(T)": 270.0}, {"member": "WHBr3", "note": "The saddle is a triplet, and leads to products of that spin or to their complex. Reaching the quintet product needs a change of spin, and a saddle in that spin may lie lower. In ωB97M-V the triplet of WBr2 is only 19 kJ/mol higher, which is too little to be sure of its spin. In ωB97M-V, the saddle is a mixture of spins (⟨S²⟩ is 2.43, against 2.00 for a pure triplet), and its energy isn't corrected for that. The DFT code warned of the saddle in CCSD(T) (other roots), so that method's value is less sure.", "ωB97M-V": 297.4, "PBE0-D3(BJ)": 310.3, "r²SCAN-D4": 314.3, "ωB97M(2)": 311.7, "CCSD(T)": 309.0}], "agreement": {"margin": 4.0, "all methods": {"on_each_member's_sign": {"agree": 3, "disagree": 0}, "on_each_pair's_order": {"agree": 3, "disagree": 0}}, "PBE0-D3(BJ) against ωB97M-V": {"on_each_member's_sign": {"agree": 3, "disagree": 0}, "on_each_pair's_order": {"agree": 3, "disagree": 0}, "mean_difference": 13.7, "mean_absolute_difference_as_percent_of_the_mean_size": 5.7, "mean_absolute_difference_in_changes_between_members_as_percent_of_their_mean_size": 5.4}, "r²SCAN-D4 against ωB97M-V": {"on_each_member's_sign": {"agree": 3, "disagree": 0}, "on_each_pair's_order": {"agree": 3, "disagree": 0}, "mean_difference": 33.6, "mean_absolute_difference_as_percent_of_the_mean_size": 14.0, "mean_absolute_difference_in_changes_between_members_as_percent_of_their_mean_size": 28.2}, "ωB97M(2) against ωB97M-V": {"on_each_member's_sign": {"agree": 3, "disagree": 0}, "on_each_pair's_order": {"agree": 3, "disagree": 0}, "mean_difference": 26.0, "mean_absolute_difference_as_percent_of_the_mean_size": 10.8, "mean_absolute_difference_in_changes_between_members_as_percent_of_their_mean_size": 24.8}, "CCSD(T) against ωB97M-V": {"on_each_member's_sign": {"agree": 2, "disagree": 0}, "on_each_pair's_order": {"agree": 1, "disagree": 0}, "mean_difference": 22.9, "mean_absolute_difference_as_percent_of_the_mean_size": 8.6, "mean_absolute_difference_in_changes_between_members_as_percent_of_their_mean_size": 36.7}}}]}